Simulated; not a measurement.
{"formula": "La6CoRh", "space_group": "R-3", "property": "relaxed structure and formation energy", "method": {"name": "r²SCAN", "program": "dft", "known_error": "On alloys and other crystals with few anions or none in our tests, it missed measured formation enthalpies by 0.05 eV per atom and volumes by 1.5% on average. Its competing phases and elements may have used any of our builds. Put on one zero, their energies agreed within 0.13 meV per atom in nine of ten, but about one magnetic run in fifty ended in another state."}, "notes": ["A learned potential took the relaxation's first steps, and DFT finished it. No distortion of lower symmetry was looked for, except any that an order of spins or orbitals brings, so the crystal may be unstable against one.", "The hull is built from a list of measured and predicted phases of these elements, in the same method. Most of those were relaxed by a learned potential and then loosely by DFT, which in a few left the potential's cell as it was.", "In our tests the cohesive energies of 22 transition metals missed by 0.4 eV per atom on average, and a compound carries its elements' errors in proportion.", "The states at the Fermi level are averaged over about 0.1 eV.", "The formation energy is relative to double hcp La, ferromagnetic fcc Co (lower in r²SCAN than its usual form) and fcc Rh.", "Our list of phases has no other structure of this formula, so none was compared.", "r²SCAN puts the magnetic metals Cr, Fe and Co too low in energy beside many of their compounds, so one that has been made can seem unstable, most of all where that element is among its competing phases. In our tests, the formation energies of CoSb, Co₂P, Zr₂Co, HfCo₂, FeGe, FeSi and Cr₃Si lay about 0.1 to 0.2 eV per atom above measured ones, but those of Pt's alloys with Cr or Fe (CrPt₃, FePt, FePt₃ and Fe₃Pt) lay about as far below."], "structure": {"cell": {"a": 6.876, "c": 19.881}, "sites": [["La", "18f", 0.0003, 0.3269, 0.9185], ["Co", "3a", 0, 0, 0], ["Rh", "3b", 0, 0, 0.5]], "relaxed_in": "r²SCAN", "before_relaxation": {"source": "a calculated one from the Alexandria database", "space_group": "R-3", "cell": {"a": 6.876, "c": 19.829}, "sites": [["La", "18f", 0.0026, 0.3291, 0.9185], ["Co", "3a", 0, 0, 0], ["Rh", "3b", 0, 0, 0.5]]}}, "values": {"formation_energy_eV_per_atom": -0.193, "energy_above_hull_meV_per_atom": 75, "cohesive_energy_eV_per_atom": 4.41, "band_gap_eV": 0.0, "states_at_fermi_level_per_eV_per_atom": 0.93, "unenhanced_sommerfeld_coefficient_mJ_per_K2_per_mol_of_atoms": 2.2, "density_g_per_cm3": 6.09, "volume_Å3_per_atom": 33.92, "magnetic_order": "none", "dimensions_of_bonding": 3, "is_polar": false, "nearest_neighbours_Å": {"La–Co": 2.77, "La–Rh": 2.87}, "neighbours": {"La": "1 Co at 2.77 Å, 1 Rh at 2.87 Å (Co–La–Rh 133°) and 12 La at 3.89 to 4.10 Å", "Co": "6 La at 2.77 Å [octahedron]", "Rh": "6 La at 2.87 Å [octahedron]"}, "lowest_mixture_of_other_formulas": [{"formula": "La4Co", "space_group": "I4_1/amd", "share_of_atoms": 0.556, "formation_energy_eV_per_atom": -0.05, "structure_is_from": "Alexandria"}, {"formula": "La7Rh3", "space_group": "P6_3mc", "share_of_atoms": 0.417, "formation_energy_eV_per_atom": -0.572, "structure_is_from": "the Materials Project"}, {"formula": "LaCo", "space_group": "P6_3/mmc", "share_of_atoms": 0.028, "formation_energy_eV_per_atom": -0.07, "structure_is_from": "our own calculations"}], "energy_above_that_mixture_meV_per_atom": 75}, "notes_on_the_results": {"notes": ["No lower state came from starting with parallel or opposed spins. The first, coarse run had moments, which died in the relaxation."]}, "run_times": {"relaxation_and_ground_state": ["The learned potential PET-OMat, first guess at the structure, which DFT may not use (8 atoms): 5 s on 4 vCPUs (AMD EPYC).", "r²SCAN single point, 4 runs (8 atoms): from 15 s (196 k-points, light settings) to 25 s (7×7×7 k-mesh) on 4 vCPUs, summing to 84 s.", "r²SCAN single point, 11 runs (spin-polarised, light settings): from 10 s (8 atoms, 196 k-points) to 71 s (16 atoms, 100 k-points) on 16 vCPUs (AMD EPYC), summing to 4.7 min.", "r²SCAN relaxation, 2 runs (8 atoms, 196 k-points, spin-polarised, 5 steps): 34 to 36 s each on 16 vCPUs (AMD EPYC).", "r²SCAN single point with band energies (8 atoms, 196 k-points, bands at 138 k-points): 17 s on 16 vCPUs (AMD EPYC).", "Together these used 1.7 vCPU-hours."]}}